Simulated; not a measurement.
{"formula": "Ga4SnS7", "space_group": "Pc", "property": "relaxed structure and ground state", "method": {"name": "LDA", "program": "dft", "in_general": "The crystal is relaxed with density functional theory in a plane-wave PAW code, using LDA, the local density approximation, with spin. DFT starts from a learned potential's guess (PET-MAD or PET-OMat) where that lies near the starting structure, and from the starting structure too where the guess goes far. A few collinear magnetic orders are tried wherever a moment survives, and the relaxation keeps the starting symmetry unless such an order lowers it. All this is at 0 K, for perfectly ordered crystals, without zero-point energy, spin–orbit coupling, a Hubbard U or long-range dispersion forces.", "caveats": ["Its PAW files were made for PBE, and in tests two programs' LDA formation energies typically differed by 0.01 eV per atom, and by 0.02 in oxides."]}, "values": {"volume_Å3_per_atom": 21.81, "density_g_per_cm3": 3.95, "formation_energy_eV_per_atom": -0.672, "band_gap_eV": 2.27, "least_direct_gap_eV": 2.53, "magnetic_order": "none"}, "structure": {"cell": {"a": 7.15, "b": 6.252, "c": 12.243, "beta": 107.01}, "sites": [["Ga", "2a", 0, 0.0645, 0], ["Ga", "2a", 0.2535, 0.4226, 0.5088], ["Ga", "2a", 0.3771, 0.2483, 0.2442], ["Ga", "2a", 0.5074, 0.0752, 0.0025], ["Sn", "2a", 0.848, 0.3836, 0.1983], ["S", "2a", 0.0929, 0.0661, 0.1946], ["S", "2a", 0.2143, 0.2448, 0.9243], ["S", "2a", 0.3839, 0.4109, 0.6962], ["S", "2a", 0.4904, 0.2674, 0.4404], ["S", "2a", 0.6136, 0.0582, 0.1967], ["S", "2a", 0.7316, 0.2727, 0.9545], ["S", "2a", 0.9578, 0.274, 0.4363]], "relaxed_in": "LDA", "starting_structure": "a measured one from the Crystallography Open Database", "before_relaxation": {"space_group": "Pc", "cell": {"a": 7.269, "b": 6.361, "c": 12.408, "beta": 106.56}, "sites": [["Ga", "2a", 0, 0.0627, 0], ["Ga", "2a", 0.2514, 0.4225, 0.5097], ["Ga", "2a", 0.3738, 0.2488, 0.2437], ["Ga", "2a", 0.5075, 0.0757, 0.0021], ["Sn", "2a", 0.8498, 0.3801, 0.1976], ["S", "2a", 0.0915, 0.0692, 0.1931], ["S", "2a", 0.2169, 0.2449, 0.9285], ["S", "2a", 0.368, 0.4135, 0.6951], ["S", "2a", 0.4828, 0.2634, 0.4391], ["S", "2a", 0.6094, 0.0647, 0.1948], ["S", "2a", 0.7327, 0.2652, 0.9536], ["S", "2a", 0.9613, 0.2716, 0.4375]]}}, "measured": ["Measured at an unlisted temperature: a = 7.269 Å, b = 6.361 Å, c = 12.408 Å and β = 106.56° (Luo et al., Chemistry of Materials, 2014; COD 4001920). The relaxed volume is 4.8% smaller. In the measured cell, the relaxed fractional coordinates put every atom within 0.10 Å of its measured place."], "notes_on_the_results": {"notes": ["Relaxed Ga₄SnS₇: space group Pc, 24 atoms in the primitive cell, 21.81 Å³ per atom, 3.95 g/cm³", "Neighbours: Ga1, Ga2, Ga3 and Ga4 have 4 S at 2.21 to 2.31 Å [GaS₄ tetrahedron, angles 101 to 120°]. Sn has 4 S at 2.63 to 2.94 Å [SnS₄, all to one side, with angles of 78 to 153°]. S1, S5, S6 and S7 have 2 Ga at 2.23 to 2.28 Å (101 to 104° apart) and 1 Sn at 2.63 to 2.94 Å. S2 and S4 have 3 Ga at 2.26 to 2.31 Å. S3 has 2 Ga at 2.21 Å (102° apart). The shortest Ga–Ga distance is 3.44 Å and Ga–Sn 3.46 Å.", "Formation energy: −0.672 eV per atom, from α-Ga (space group Cmce), white Sn (space group I4_1/amd; LDA puts this form 18 meV per atom lower than grey Sn) and orthorhombic S₈ (space group Fddd).", "Magnetism: no moments survive from a start with parallel spins.", "Band gap (LDA): 2.27 eV, indirect, from the zone-boundary point k = (0.5, 0, 0) to Γ. The least direct gap is 2.53 eV, at Γ. Here k is in the reciprocal axes of the conventional cell."]}, "run_times": {"this_calculation": ["The learned potential PET-MAD, first guess at the structure, which DFT may not use (24 atoms): 11 s on 4 vCPUs (AMD EPYC).", "LDA single point, 2 runs (24 atoms): 26 s (24 k-points, spin-polarised) and 28 s (72 k-points) on 4 vCPUs (AMD EPYC).", "LDA relaxation (24 atoms, 24 k-points, 7 steps): 18 s on 16 vCPUs (AMD EPYC).", "LDA single point with band energies (24 atoms, 24 k-points, bands at 36 k-points): 12 s on 16 vCPUs (AMD EPYC).", "LDA single point with band energies (24 atoms, 24 k-points, bands at 15 k-points): 21 s on 4 vCPUs (AMD EPYC).", "Together these used 14 vCPU-minutes."]}}